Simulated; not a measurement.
{"formula": "Li2ZnSnSe4", "space_group": "Pc", "property": "relaxed structure and ground state", "method": {"name": "r²SCAN", "program": "dft", "spin_orbit_shift_from": {"band gap": "r²SCAN+SOC", "formation energy": "r²SCAN+SOC"}, "in_general": "The crystal is relaxed with density functional theory in a plane-wave PAW code, using r²SCAN, a meta-GGA functional, with spin. DFT starts from a learned potential's guess (PET-MAD or PET-OMat) where that lies near the starting structure, and from the starting structure too where the guess goes far. A few collinear magnetic orders are tried wherever a moment survives, and the relaxation keeps the starting symmetry unless such an order lowers it. All this is at 0 K, for perfectly ordered crystals, without zero-point energy, spin–orbit coupling, a Hubbard U or long-range dispersion forces."}, "structure": {"cell": {"a": 6.732, "b": 7.068, "c": 10.738, "beta": 128.78}, "sites": [["Li", "2a", 0, 0.1598, 0], ["Li", "2a", 0.2534, 0.335, 0.755], ["Zn", "2a", 0.7475, 0.3249, 0.2509], ["Sn", "2a", 0.4995, 0.1729, 0.5028], ["Se", "2a", 0.1166, 0.1822, 0.4982], ["Se", "2a", 0.382, 0.3277, 0.2515], ["Se", "2a", 0.6275, 0.1673, 0.0086], ["Se", "2a", 0.8689, 0.3455, 0.7507]], "relaxed_in": "r²SCAN", "starting_structure": "a measured one from the Crystallography Open Database", "before_relaxation": {"space_group": "Pc", "cell": {"a": 6.685, "b": 7.03, "c": 10.671, "beta": 128.74}, "sites": [["Li", "2a", 0, 0.159, 0], ["Li", "2a", 0.262, 0.3307, 0.766], ["Zn", "2a", 0.7396, 0.3249, 0.248], ["Sn", "2a", 0.4905, 0.1733, 0.4991], ["Se", "2a", 0.1115, 0.1819, 0.4969], ["Se", "2a", 0.3713, 0.329, 0.2493], ["Se", "2a", 0.6181, 0.165, 0.0036], ["Se", "2a", 0.8616, 0.343, 0.7473]]}}, "values": {"volume_Å3_per_atom": 24.89, "density_g_per_cm3": 4.28, "formation_energy_eV_per_atom": -0.951, "cohesive_energy_eV_per_atom": 3.2, "band_gap_eV": 2.07, "least_direct_gap_eV": 2.07, "formation_energy_with_spin_orbit_eV_per_atom": -0.949, "band_gap_with_spin_orbit_eV": 1.97, "magnetic_order": "none"}, "measured": ["Measured at an unlisted temperature: a = 6.685 Å, b = 7.030 Å, c = 10.671 Å and β = 128.74° (Zhang et al., Dalton Transactions, 2015; COD 7035178). The relaxed volume is 1.8% larger. In the measured cell, the relaxed fractional coordinates put every atom within 0.11 Å of its measured place."], "notes_on_the_results": {"notes": ["Relaxed Li₂ZnSnSe₄: space group Pc, 16 atoms in the primitive cell, 24.89 Å³ per atom, 4.28 g/cm³", "Neighbours: Li1 and Li2 have 4 Se at 2.54 to 2.59 Å [LiSe₄ tetrahedron, angles 106 to 114°]. Zn has 4 Se (1 at 2.45, 2 at 2.46 and 1 at 2.47 Å) [ZnSe₄ tetrahedron, angles 106 to 114°]. Sn has 4 Se (3 at 2.54 and 1 at 2.55 Å) [SnSe₄ tetrahedron]. Se1, Se2, Se3 and Se4 have 1 Zn at 2.45 to 2.47 Å, 2 Li at 2.54 to 2.59 Å and 1 Sn at 2.54 to 2.55 Å.", "Formation energy: −0.951 eV per atom, from bcc Li (space group Im-3m), hcp Zn (space group P6_3/mmc), grey Sn (space group Fd-3m) and trigonal Se (space group P3_121).", "Magnetism: no moments survive from a start with parallel spins.", "Band gap (r²SCAN): 2.07 eV, direct, at Γ.", "Band gap in r²SCAN, with spin–orbit coupling: 1.97 eV, against 2.07 eV without it. With it the gap is direct, or nearly so.", "In r²SCAN the coupling raises the formation energy by 0.002 eV per atom, to −0.949."]}, "run_times": {"this_calculation": ["r²SCAN single point, 2 runs (16 atoms): 13 s (3×3×3 k-mesh) and 24 s (36 k-points, spin-polarised) on 4 vCPUs (AMD EPYC).", "r²SCAN single point (16 atoms, 96 k-points): 17 s on 16 vCPUs (AMD EPYC).", "r²SCAN relaxation (16 atoms, 36 k-points, 4 steps): 8 s on 16 vCPUs (AMD EPYC).", "r²SCAN single point with band energies (16 atoms, 36 k-points, bands at 90 k-points): 15 s on 16 vCPUs (AMD EPYC).", "r²SCAN single point with band energies (16 atoms, 36 k-points, bands at 6 k-points): 17 s on 4 vCPUs (AMD EPYC).", "r²SCAN+SOC single point with band energies (16 atoms, 3×3×3 k-mesh, bands at 12 k-points): 32 s on 16 vCPUs (AMD EPYC).", "Together these used 23 vCPU-minutes."]}}